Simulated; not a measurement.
{"formula": "CePdP", "space_group": "P6_3/mmc", "property": "Bader charges", "method": {"name": "r²SCAN, with Bader's analysis of the density", "program": "our DFT code", "known_error": "In our tests on over 100 crystals, our DFT code's and VASP's mean charges of an element differed by 0.01 e in the median, and by about 0.3 e at most, in perchlorates, where our DFT code's match a calculation with all the electrons."}, "notes": ["A Bader charge is not an oxidation state: in a salt it's usually smaller, and in an alloy it also counts how the atoms share the space.", "Our own script averages the atoms' charges, and gives any maximum of the density on a bond between two like atoms of a non-metal or metalloid to those atoms.", "Electrons between the atoms, as in an electride, count as an atom's unless the density has a maximum there.", "The remaining notes are on the crystal's structure and ground state.", "r²SCAN leaves the 4f electron of trivalent Ce at the Fermi level, which can make an insulator a metal. A partly filled 4f shell has several states in r²SCAN, and a calculation can end in one that is up to 0.1 eV per atom above the lowest.", "r²SCAN can give a metal moments that are too large, or that the real one lacks, and can choose the wrong order."], "caution": "The crystal's structure or ground state is in some doubt; see the notes after the results.", "structure": {"cell": {"a": 4.249, "c": 7.847}, "sites": [["Ce", "2a", 0, 0, 0], ["Pd", "2c", "1/3", "2/3", 0.25], ["P", "2d", "1/3", "2/3", 0.75]], "relaxed_in": "r²SCAN", "starting_structure": "a calculated one from the Materials Project"}, "values": {"mean_charges_e": {"Ce": 1.64, "Pd": -0.59, "P": -1.05}, "mean_basin_volumes_Å3": {"Ce": 19.9, "Pd": 20.0, "P": 21.4}}, "ground_state": {"method": "r²SCAN", "program": "our DFT code", "energy_above_hull_meV_per_atom": 0, "magnetic_order": "ferromagnetic", "kind_of_order_is_decided_in_this_method": false}, "notes_on_the_results": {"notes": ["The remaining notes are on the crystal's structure and ground state.", "The magnetic order is undecided, since the lowest states are too close to rank with confidence."]}, "run_times": {"this_property": ["Our DFT code, r²SCAN single point with Bader charges (6 atoms, 1,152 k-points, spin-polarised): 2.7 min on 4 vCPUs (AMD EPYC)."]}}